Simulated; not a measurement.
{"formula": "YbIrSn", "space_group": "P-62m", "property": "Mössbauer parameters", "of": {"nucleus": "119Sn"}, "method": {"name": "r²SCAN", "program": "dft", "known_error": "In our tests its isomer shifts missed 27 measured ones by 0.12 mm/s on average, and its splittings were typically a quarter off, and too large for tin(II)."}, "notes": ["The parameters are for atoms at rest. Velocities are for the γ ray of 23.87 keV. The splitting has the sign of eQVzz, for the excited level's tabulated quadrupole moment Q of −132 mb (Stone, IAEA, INDC(NDS)-0833, 2021).", "The isomer shift is against CaSnO₃ or SnO₂, from the density at the nucleus by a straight line that is fitted to the measured shifts of 27 sites. How well it ranks similar crystals hasn't been tested.", "Spin–orbit coupling is left out, which can move the gradients at and beside Yb, Ir and Sn. In our tests it moved some heavy elements' by next to nothing, and Bi's in Bi₂Se₃ by over half.", "The remaining notes are on the crystal's structure and ground state.", "A real form can lie above another if it is made at high pressure or temperature. DFT can also misrank two forms, as r²SCAN puts rutile above anatase, and hcp Co above bcc.", "r²SCAN binds trivalent Yb too weakly, by about 0.6 eV for each Yb atom beyond its usual error, and divalent YbCl₂ by 0.4, in our tests against measurement. It also puts Yb's filled 4f levels too high, which narrows the gap of a compound of divalent Yb or closes it."], "caution": "The crystal's structure or ground state is in some doubt; see the notes after the results.", "values": {"sites": {"Sn": {"isomer_shift_mm_per_s": 1.68, "quadrupole_splitting_mm_per_s": 0.13, "Vzz_1e21_V_per_m2": -1.49, "asymmetry": 0.56, "Vzz_axis": "along c"}}}, "structure": {"cell": {"a": 7.309, "c": 4.052}, "sites": [["Yb", "3f", 0.4082, 0, 0], ["Ir", "1a", 0, 0, 0], ["Ir", "2d", "1/3", "2/3", 0.5], ["Sn", "3g", 0.7418, 0, 0.5]], "relaxed_in": "r²SCAN", "starting_structure": "a calculated one from the Materials Project"}, "ground_state": {"method": "r²SCAN", "program": "dft", "energy_above_hull_meV_per_atom": 7, "magnetic_order": "none"}, "notes_on_the_results": {"notes": ["By Löwdin's projections, Sn's valence shell holds 1.20 s and 2.65 p electrons, of which the p orbital along the axis of Vzz holds 0.93 electrons, and the two across it 0.86 each on average. These counts move charge from anions to cations, so they compare only between sites with like neighbours, and to about 0.03 electron. In our tests an imbalance of under 0.2 electron followed the gradient poorly. In a few test crystals an s electron was worth about +3.6 mm/s of shift, and a p electron −0.4.", "The remaining notes are on the crystal's structure and ground state.", "The crystal lies 7 meV per atom above another structure of this formula, one built by analogy with a form of YIrSn, in space group Pnma.", "Spin–orbit coupling takes the ground state's density of states at the Fermi level from 0.93 to 1.97 per eV per atom. So large a change may come from a sharp peak, and is then unreliable."]}, "run_times": {"this_property": ["r²SCAN single point with electric field gradients (9 atoms, 2,420 k-points): 31 s on 16 vCPUs (AMD EPYC).", "r²SCAN single point with electric field gradients (9 atoms, 1,296 k-points): 81 s on 4 vCPUs (AMD EPYC).", "r²SCAN single point (9 atoms, 588 k-points): 71 s on 4 vCPUs (AMD EPYC).", "Together these used 18 vCPU-minutes."]}}